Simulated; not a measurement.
{"reaction": "GaMe2(NHMe) → GaMe2 + NHMe", "what": "Loss of NHMe from dimethyl(methylamido)gallium as a radical, in the gas", "ligands": {"Me": "methyl", "NHMe": "methylamido"}, "about": "Each species is calculated as one uncharged molecule in vacuum, in its lowest form found, whatever its form in a real solid, liquid or vapour. Molecules are chosen to fill series, and some have never been made.", "series": ["Loss of NHMe from MMe2(NHMe) as a radical, in the gas", "Loss of X from GaMe2X as a radical, in the gas", "Loss of NHMe from Ga(NHMe)Z2 as a radical, in the gas"], "method": {"program": "The DFT code, in Gaussian basis sets, with all electrons and scalar relativity (X2C).", "structures": "Shapes, conformers and spins were searched with the learned potential OrbMol-v2. The lowest few of each spin were then relaxed in PBE0-D3(BJ), which also gave the harmonic vibrations. That used x2c-TZVPPall on C and H, and the energies' basis on other atoms.", "energies": "Single points on those structures, each with a search for lower electronic states, in x2c-TZVPPall (quadruple zeta from K on) with added diffuse functions, and with no counterpoise correction. Open shells are unrestricted, and so is a singlet where that lowers it. Each species has the spin that is lowest in ωB97M-V, which is the main method. ωB97M(2) is a double hybrid.", "CCSD(T)": "On restricted Hartree–Fock orbitals, in x2c-TZVPPall, plus MP2's change on going to x2c-QZVPPall with added diffuse functions. Hf to Hg instead have cc-pwCVTZ-PP and cc-pwCVQZ-PP, with core potentials. The valence is correlated, with any shells just under it, and the rest is frozen. It isn't extrapolated to a complete basis.", "thermal_terms": "An ideal gas at 1 bar, of rigid rotors with PBE0-D3(BJ)'s unscaled harmonic vibrations. The entropy of modes under about 100 cm⁻¹ is damped by Grimme's formula. Only one conformer counts, so entropies and free energies of floppy molecules are rough. All the methods share these terms, and the spin–orbit shift.", "charges_and_bond_orders": "Intrinsic charges and spin populations come from the DFT code's own form of intrinsic atomic orbitals, and bond orders are Wiberg–Mayer indices in similar orbitals.", "spin_orbit_coupling": "Only degenerate radicals' first-order lowering is counted, from their PBE0 orbitals, or for a free atom from the DFT code's built-in PBE atom."}, "check_against_measurements": "This reaction counts as unchecked, as the check had too few cases like it. On 36 measured main-group bond enthalpies (nearly all to H, halogens or alkyls, and none of them to Ga or In), ωB97M-V is off by a mean of 10 kJ/mol (3.1%), and passes the marks that were set beforehand.", "check_of_the_search": "Of 139 random reactions that were searched again, with 2.5 times the effort and other random starts, 0 of 263 species and 2 of 32 saddles came out over 4 kJ/mol lower. The largest fall in a barrier was 41 kJ/mol (13%). The reaction enthalpies moved by a mean of 0.1 kJ/mol (0.04%). That leaves out 1 whose repeat hadn't ended.", "products_less_reactants": {"enthalpy_at_298_K_kJ_per_mol": {"ωB97M-V": 357.8, "PBE0-D3(BJ)": 345.3, "r²SCAN-D4": 336.9, "ωB97M(2)": 367.9, "CCSD(T)": 369.0}, "agreement": "The 5 values agree on its sign. They span 32 kJ/mol, or 9% of ωB97M-V's.", "its_parts_kJ_per_mol": {"ωB97M-V electronic energy": 373.1, "spin–orbit shift": 0.0, "PBE0-D3(BJ) zero-point energy": -18.1, "heating to 298 K": 2.8}, "PBE0-D3(BJ)_entropy_at_298_K_J_per_mol_K": 174, "ωB97M-V_Gibbs_energy_at_1_bar_kJ_per_mol": {"298 K": 306, "500 K": 270, "700 K": 235}, "D3(BJ)_dispersion's_part_of_PBE0's_value_kJ_per_mol": 7.0}, "the_broken_bond_in_PBE0-D3(BJ)": {"ligand": "NHMe", "distances_Å": {"Ga–N": 1.818}, "bond_order": 1.03, "relaxed_force_constant_N_per_m": 358, "ligand's_intrinsic_charge_e": -0.31, "ligand's_Bader_charge_e": -0.56, "electronic_energy_to_part_the_unrelaxed_fragments_kJ_per_mol": 367, "their_relaxation_afterwards_kJ_per_mol": {"the rest": -4, "the ligand": -4}}, "ceilings_on_the_rate": {"method": "A rough ceiling, as no path was searched: the equilibrium constant, times the rate at which the two products would rejoin if every collision of hard spheres 5 Å across did so, and at most kT/h. A barrier to rejoining, a change of spin or the need to line up makes the real rate lower, perhaps by powers of ten. It's the forward rate alone, in the high-pressure limit, so a small molecule at a reactor's pressure can be far slower, and a surface far faster. The rates aren't checked against measurements, and an error of 10 kJ/mol changes one 8-fold at 300 °C. The methods share their entropies, whose error can be tenfold too, and isn't in the spread.", "200 °C": {"log10_of_the_rate_per_s": {"ωB97M-V": -20.4, "PBE0-D3(BJ)": -19.0, "r²SCAN-D4": -18.1, "ωB97M(2)": -21.5, "CCSD(T)": -21.7}, "spread_across_methods_in_powers_of_ten": 3.6, "in_ωB97M-V": {"set_by": "the products' parting", "ΔH_kJ_per_mol": 357, "log10_of_the_prefactor_of_exp(−ΔH/RT)_per_s": 19.0}}, "300 °C": {"log10_of_the_rate_per_s": {"ωB97M-V": -13.6, "PBE0-D3(BJ)": -12.4, "r²SCAN-D4": -11.6, "ωB97M(2)": -14.5, "CCSD(T)": -14.6}, "spread_across_methods_in_powers_of_ten": 2.9, "in_ωB97M-V": {"set_by": "the products' parting", "ΔH_kJ_per_mol": 356, "log10_of_the_prefactor_of_exp(−ΔH/RT)_per_s": 18.9}}, "400 °C": {"log10_of_the_rate_per_s": {"ωB97M-V": -8.7, "PBE0-D3(BJ)": -7.8, "r²SCAN-D4": -7.1, "ωB97M(2)": -9.5, "CCSD(T)": -9.6}, "spread_across_methods_in_powers_of_ten": 2.5, "in_ωB97M-V": {"set_by": "the products' parting", "ΔH_kJ_per_mol": 355, "log10_of_the_prefactor_of_exp(−ΔH/RT)_per_s": 18.8}}}, "species": [{"species": "GaMe2(NHMe)", "name": "dimethyl(methylamido)gallium", "formula": "C3H10GaN", "spin": "singlet", "starts_relaxed": {"by the learned potential": 24, "by DFT, until clearly higher": 1}, "in_PBE0-D3(BJ)": {"bonds_to_the_centre": [{"ligand": "Me", "count": 2, "distances_Å": {"Ga–C": 1.956}, "bond_order": 0.88, "relaxed_force_constant_N_per_m": 235, "ligand's_intrinsic_charge_e": -0.3}, {"ligand": "NHMe", "count": 1, "distances_Å": {"Ga–N": 1.818}, "bond_order": 1.03, "relaxed_force_constant_N_per_m": 358, "ligand's_intrinsic_charge_e": -0.31}], "angles_degrees": {"C–Ga–C": [127], "C–Ga–N": [116, 117]}, "centre's_charge_e": {"intrinsic": 0.92, "Bader": 1.41}, "dipole_moment_D": 0.18, "highest_filled_level_eV": -6.37, "orbital_gap_eV": 6.03, "zero_point_energy_kJ_per_mol": 329.7, "entropy_at_298_K_J_per_mol_K": 393, "strongest_harmonic_infrared_bands_[cm⁻¹,km/mol]": [[478, 76], [625, 60], [773, 58], [1151, 92], [2995, 119]], "atoms_Å": "Ga 0.000 0.000 0.000; C 0.531 -0.610 -1.781; H -0.023 -1.500 -2.082; H 1.597 -0.844 -1.806; H 0.350 0.172 -2.523; C -1.378 -0.766 1.154; H -1.471 -0.218 2.092; H -2.348 -0.754 0.651; H -1.148 -1.808 1.386; C 1.941 2.193 0.000; N 0.892 1.445 0.648; H 2.881 2.182 0.566; H 1.670 3.243 -0.165; H 2.154 1.761 -0.980; H 0.660 1.800 1.562"}}, {"species": "GaMe2", "name": "dimethylgallium", "formula": "C2H6Ga", "spin": "doublet", "⟨S²⟩_in_ωB97M-V": 0.752, "starts_relaxed": {"by the learned potential": 16, "by DFT, until clearly higher": 1}, "in_PBE0-D3(BJ)": {"bonds_to_the_centre": [{"ligand": "Me", "count": 2, "distances_Å": {"Ga–C": 1.987}, "bond_order": 0.91, "relaxed_force_constant_N_per_m": 194, "ligand's_intrinsic_charge_e": -0.29}], "angles_degrees": {"C–Ga–C": [119]}, "centre's_charge_e": {"intrinsic": 0.59, "Bader": 0.81}, "centre's_intrinsic_spin_population": 0.76, "dipole_moment_D": 0.6, "highest_filled_level_eV": -4.92, "orbital_gap_eV": 3.0, "zero_point_energy_kJ_per_mol": 183.1, "entropy_at_298_K_J_per_mol_K": 323, "strongest_harmonic_infrared_bands_[cm⁻¹,km/mol]": [[501, 15], [542, 47], [774, 46], [3034, 21], [3117, 23]], "atoms_Å": "Ga 0.000 0.000 0.000; C -1.288 1.513 0.033; H -2.284 1.221 0.361; H -0.901 2.288 0.702; H -1.352 1.936 -0.973; C 1.880 0.365 -0.533; H 2.501 -0.528 -0.547; H 2.306 1.087 0.170; H 1.880 0.819 -1.527"}}, {"species": "NHMe", "name": "methylaminyl radical", "formula": "CH4N", "smiles": "C[NH]", "spin": "doublet", "⟨S²⟩_in_ωB97M-V": 0.754}], "run_times": ["search over shapes, conformers and spins, with the learned potential OrbMol-v2, 3 runs (6 to 15 atoms): 15 to 57 s each on 4 vCPUs (AMD EPYC).", "PBE0-D3(BJ) relaxations and vibrations, in the DFT code, 3 runs (6 to 15 atoms): 23 to 210 s each on 4 vCPUs (AMD EPYC).", "single points in four functionals, with PBE0's charges and bond orders, in the DFT code, 3 runs (6 to 15 atoms): 20 to 92 s each on 4 vCPUs (AMD EPYC).", "CCSD(T) in a triple-zeta basis, and MP2 in a quadruple-zeta one, in the DFT code (15 atoms): 67 s on 16 vCPUs (AMD EPYC).", "CCSD(T) in a triple-zeta basis, and MP2 in a quadruple-zeta one, in the DFT code (9 atoms): 42 s on 8 vCPUs (AMD EPYC).", "CCSD(T) in a triple-zeta basis, and MP2 in a quadruple-zeta one, in the DFT code (6 atoms): 11 s on 4 vCPUs (AMD EPYC).", "PBE0-D3(BJ) single points of the two unrelaxed fragments, in the DFT code (9 atoms): 9 s on 4 vCPUs (AMD EPYC)."]}